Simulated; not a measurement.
{"property": "formation energy and charge levels of a defect in a 2D semiconductor or insulator", "host": "monolayer WS₂ (2H)", "formula": "WS2", "defect": "an adatom of Zn", "symbol": "Zn_ad", "series": ["Adatoms on monolayer WS₂, with what is put in changing", "Monolayers with Zn as an adatom, with the host changing"], "method": "Plane-wave PAW DFT in our DFT code, on a free-standing monolayer that repeats only in its plane, with no symmetry and no vibrations. r²SCAN+rVV10 made 91 rough relaxations in a cell of 48 sites at one k-point, from different sites, remade bonds, random moves and net spins, and from the lowest neutral shapes among 120 relaxations in the learned potential PET-MAD and in another. r²SCAN+rVV10 relaxed the lowest few at each charge in the main cell of 108 sites at Γ, and HSE06, which has no dispersion here, relaxed the lowest few of those, and each charge's shape at the next. r²SCAN+rVV10 also tried HSE06's lowest. rev-vdW-DF2 relaxed only r²SCAN+rVV10's lowest, or failing that HSE06's. Each of these three functionals has its own lattice, which is held. Forces were brought under 0.025 eV/Å. The charges from −2 to +2 were tried. The screened hybrid is a single point on HSE06's structure. It is r²SCAN with a share of exact exchange that follows the sheet's calculated screening, from 7% at short range to 100% at long range. Spin–orbit coupling is only in the values that name it, which are single points with any moment along the normal. Each listed charge's lowest state in the main cell was tested by our DFT code's search for lower electronic states. A charged cell is corrected to a lone defect by our own form of the dielectric-slab correction (after Komsa and others, Phys. Rev. X 4, 031044), with r²SCAN+rVV10's static polarisabilities and the far atoms' potentials. The large cell has 243 sites.", "lab_check_and_known_error": "This kind missed its lab check for levels, sites and ionisation energies, and passed it for the type of doping. The levels were measured by tunnelling in Mo and W dichalcogenides on substrates, while these sheets are free, and are themselves uncertain by 0.1 to 0.35 eV. With spin–orbit shifts added, HSE06's one-electron levels missed 21 measured depths by 0.30 eV on average (14% of the gap, against a mark of 10%), mostly by being shallower, and ordered 87% of clearly different pairs rightly. Its charge transition levels missed 12 by 0.29 eV (15%), the screened hybrid's by 0.27 (14%), and both ordered only 55% rightly. HSE06 had the measured type of doping in 24 of 26 cases, and the site, shape or spin in 10 of 14, some of them measured on thicker crystals, and two hosts' ionisation energies missed by 3% on average. Before doubtful measurements were set aside those were 25 of 29, 10 of 15 and, for three hosts, 6%. No formation energy was checked against a measurement. In r²SCAN+rVV10, and mostly in Mo and W dichalcogenides, a cell about twice as large moved formation energies and levels by 0.02 eV on average (under 1% of the mean energy or gap), though a shallow carrier's can move by 0.2. In that functional VASP repeated 49 formation energies to 0.02 eV on average (0.7% of their mean size), and 99 levels to under 0.01 eV (0.3% of the gap). In 59 cases from across this kind, a search with three times the starts found an HSE06 state that was over 0.1 eV lower (4% of a typical gap) at 10 of 195 charges, by up to 0.85 eV, though at none in a Mo or W dichalcogenide.", "definitions": "A defect counts as named while its guests stay near their sites and no other atom leaves its own by most of a bond. Other defects of the same atoms, such as swaps, weren't searched in full. Charge transition levels are thermodynamic, between the lowest shapes and spins found at each charge, and include the weakly screened energy of charging a sheet in vacuum. Of the band gaps, only the screened hybrid's and G₀W₀'s have that energy too, so a level just beyond another method's edge (a negative depth) can be inside a free sheet's gap. The screened hybrid's depths can be a few tenths of an eV too large, as its gap is mostly wider than G₀W₀'s and lacks spin–orbit coupling. A substrate or a dielectric would narrow the gap, and make donors and acceptors shallower. A carrier spreads over the cell if its mean weight on the outer half of the atoms is over 60% of that on all. A charge that is only such a carrier isn't counted, and a method that doesn't hold a charge has no value for its levels. A defect that is positive at mid-gap acts as a donor, and one that is negative as an acceptor, while a neutral one may still be a deep trap. There two charges are given where a level lies within 0.1 eV, and a neutral defect's spread carrier counts as given up. The screening length is 2π times the in-plane polarisability. One-electron levels are Kohn–Sham eigenvalues above that method's valence band, aligned by the far atoms with no charge correction. They're among the ten bands on either side of the last filled one, less those that spread over the cell. Without spin or spin–orbit coupling each holds two electrons. HSE06's solid reservoirs have r²SCAN+rVV10's cells, which are scaled to its own minimum unless they hold layers, chains or molecules. In a limit that is rich in one of the host's elements, the monolayer sets the other's, and no further compound is considered. A method in which the monolayer is unstable against its elements has no such limits. Heights count from the bent sheet, and nearest atoms are in Å from the defect's middle, with z along the normal. Moments are Hirshfeld's. A small v is a vacancy.", "notes": ["Zn_ad(+1) ended with another shape in rev-vdW-DF2 than it started with.", "Zn_ad(0) is counted, in r²SCAN+rVV10 and the runs that start from it, with another shape. There: One Zn lies 2.88 Å beyond the sheet's outer plane of atoms, in line with a site of W along the normal, with 3 S at 3.41 Å and 1 W at 4.43 Å. No covalent bond's length joins the Zn to the sheet.", "In r²SCAN+rVV10 the level to the charge +2 lies well inside the valence band, and isn't listed.", "At the charge -1, r²SCAN+rVV10 didn't hold a further electron at the defect.", "At the charge -2, r²SCAN+rVV10 didn't hold a further electron at the defect.", "In HSE06 the charge +1 is stable over less than 0.15 eV, which is within the method's error."], "host_values": {"lattice_constants_Å": {"HSE06": [3.159], "r²SCAN+rVV10": [3.17], "rev-vdW-DF2": [3.173]}, "bonds_in_HSE06_Å": {"W–S": [2.4]}, "band_gap_eV": {"HSE06": 2.36, "screened hybrid": 2.93, "r²SCAN+rVV10": 1.97, "rev-vdW-DF2": 1.86, "r²SCAN+rVV10 with spin–orbit coupling": 1.71, "G₀W₀ from r²SCAN, on HSE06's structure": 2.7}, "valence_band_from_the_vacuum_eV": {"HSE06": -6.11, "screened hybrid": -6.43, "r²SCAN+rVV10": -5.95, "rev-vdW-DF2": -5.93, "r²SCAN+rVV10 with spin–orbit coupling": -5.72}, "static_screening_length_in_r²SCAN+rVV10_Å": 37.7, "formation_energy_eV_per_formula_unit": {"HSE06": -2.74, "r²SCAN+rVV10": -2.55, "rev-vdW-DF2": -2.49}}, "formation_energy_when_neutral_eV": {"caution": "Some of these results are doubtful; see the notes after them.", "from hcp Zn": {"HSE06": 1.16, "r²SCAN+rVV10": 1.51, "rev-vdW-DF2": 0.95, "r²SCAN+rVV10 in the large cell": 1.52}, "notes_on_the_results": {"caution": ["At the charge 0, r²SCAN+rVV10 has another shape or spin than HSE06, and rev-vdW-DF2 starts from that."]}}, "energy_released_as_the_free_neutral_atom_joins_the_sheet_eV": {"HSE06": 0.03, "r²SCAN+rVV10": 0.17, "rev-vdW-DF2": 0.15, "r²SCAN+rVV10 in the large cell": 0.17}, "charge_with_the_Fermi_level_at_mid_gap": {"HSE06": "0", "screened hybrid": "0", "r²SCAN+rVV10": "0", "rev-vdW-DF2": "0"}, "charges_stable_within_the_gap": {"HSE06": [1, 0], "screened hybrid": [1, 0]}, "charge_transition_levels": [{"transition": "(+1/0)", "caution": "Some of these results are doubtful; see the notes after them.", "from_the_vacuum_eV": {"HSE06": -6.09, "screened hybrid": -5.95, "r²SCAN+rVV10": -5.87, "rev-vdW-DF2": -6.29, "r²SCAN+rVV10 with spin–orbit coupling": -5.87, "r²SCAN+rVV10 in the large cell": -5.86}, "above_the_valence_band_eV": {"HSE06": 0.03, "screened hybrid": 0.48, "r²SCAN+rVV10": 0.08, "rev-vdW-DF2": -0.36, "r²SCAN+rVV10 with spin–orbit coupling": -0.14, "r²SCAN+rVV10 in the large cell": 0.09}, "below_the_conduction_band_eV": {"HSE06": 2.34, "screened hybrid": 2.45, "r²SCAN+rVV10": 1.89, "rev-vdW-DF2": 2.22, "r²SCAN+rVV10 with spin–orbit coupling": 1.86, "r²SCAN+rVV10 in the large cell": 1.89}, "notes_on_the_results": {"caution": ["At the charge 0, r²SCAN+rVV10 has another shape or spin than HSE06, and rev-vdW-DF2 starts from that."]}}], "agreement_of_the_methods": "HSE06, r²SCAN+rVV10 and rev-vdW-DF2 agree on the sign of the formation energy from the elements, and span 0.56 eV, or 37% of the largest. HSE06, screened hybrid, r²SCAN+rVV10 and rev-vdW-DF2 agree on its charge at mid-gap. From the vacuum, the 4 functionals' (+1/0) levels span 0.42 eV, or 18% of HSE06's gap.", "states": [{"charge": 1, "method": "HSE06", "net_spin_μB": 1, "structure": "One Zn lies 1.82 Å beyond the sheet's outer plane of atoms, in line with a site of W along the normal, with 3 S at 2.59 Å and 1 W at 3.39 Å.", "largest_moments_μB": ["Zn 0.65"], "Bader_charges_e": ["Zn +0.66"], "one_electron_levels_in_the_gap_eV": {"HSE06": ["1.06: down, empty, 51% on Zn, 28% on S, 21% on W"], "r²SCAN+rVV10 with spin–orbit coupling": ["0.64: empty"]}, "charge_correction_eV": 0.89, "nearest_atoms": ["Zn 0.00 0.00 3.39", "S 0.00 1.84 1.57", "S 1.59 -0.92 1.57", "S -1.59 -0.92 1.57", "W 0.00 0.00 0.00"], "next_states_found": [{"higher_by_eV": {"HSE06": 0.05}, "net_spin_μB": 1, "structure": "One Zn lies 1.91 Å beyond the sheet's outer plane of atoms, in a hollow, with 3 S at 2.64 Å."}]}, {"charge": 0, "method": "HSE06", "net_spin_μB": 0, "structure": "One Zn lies 3.56 Å beyond the sheet's outer plane of atoms, in line with a site of W along the normal, with 3 S at 4.00 (×2) and 4.02 Å and 1 W at 5.12 Å. No covalent bond's length joins the Zn to the sheet.", "Bader_charges_e": ["Zn +0.03"], "one_electron_levels_in_the_gap_eV": {"HSE06": ["0.00: filled, 40% on Zn, 34% on W, 26% on S"], "r²SCAN+rVV10 with spin–orbit coupling": []}, "nearest_atoms": ["Zn 0.00 0.00 5.13", "S -1.57 -0.89 1.56", "S 1.59 -0.89 1.56", "S 0.01 1.85 1.56", "S 0.01 -3.62 1.56", "S -3.15 1.85 1.56", "S 3.17 1.85 1.56", "W 0.01 0.03 0.00"]}], "run_times": ["r²SCAN+rVV10 single point in our DFT code (48 atoms): 13 s on 4 vCPUs (AMD EPYC).", "r²SCAN+rVV10 rough relaxations of the search, up to eight in turn, in our DFT code, 18 runs (49 atoms): 38 to 4,855 s each on 4 vCPUs (AMD EPYC 9755).", "relaxations with a learned potential, and not DFT (49 atoms): 2 s on one shared H100.", "relaxations with the learned potential PET-MAD, and not DFT (49 atoms): 93 s on 16 vCPUs (AMD EPYC).", "r²SCAN+rVV10 single point in our DFT code, 4 runs (108 to 109 atoms): 21 to 105 s each on 16 vCPUs (AMD EPYC, AMD EPYC 9755).", "r²SCAN+rVV10 relaxation in our DFT code, 11 runs (109 atoms): 54 to 398 s each on 16 vCPUs (AMD EPYC 9755, Intel Xeon 6975P-C).", "HSE06 single point in our DFT code (108 atoms): 15 s on one H200.", "HSE06 relaxation in our DFT code, 6 runs (109 atoms): 13 to 28 s each on one H100.", "HSE06 search for a lower electronic state in our DFT code, 3 runs (109 atoms): 25 to 36 s each on one H100.", "r²SCAN+rVV10 search for a lower electronic state in our DFT code, 3 runs (109 atoms): 198 to 348 s each on 16 vCPUs (AMD EPYC 9755, Intel Xeon 6975P-C).", "screened hybrid single point in our DFT code (108 atoms): 20 s on one H200.", "screened hybrid single point with a search for a lower electronic state in our DFT code, 2 runs (109 atoms): 31 to 58 s each on one H100.", "rev-vdW-DF2 single point in our DFT code (108 atoms): 19 s on 16 vCPUs (AMD EPYC).", "rev-vdW-DF2 relaxation with a search for a lower electronic state in our DFT code, 2 runs (109 atoms): 66 to 169 s each on 16 vCPUs (Intel Xeon 6975P-C).", "r²SCAN+rVV10 spin–orbit single point in our DFT code (108 atoms): 9 s on one H200.", "r²SCAN+rVV10 spin–orbit single point with a search for a lower electronic state in our DFT code, 2 runs (109 atoms): 17 to 22 s each on one H100.", "r²SCAN+rVV10 single point in our DFT code (243 atoms): 12 s on one H100.", "r²SCAN+rVV10 relaxation in our DFT code, 2 runs (244 atoms): 12 to 19 s each on one H100."]}